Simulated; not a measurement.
{"material": "amorphous Si₆₅H₂₅O₁₀ at 1.950 g/cm³", "family": "covalent amorphous films", "design": {"base": "Si", "second": "O", "second_percent": 10, "third": "H", "third_percent": 25, "fourth": null, "fourth_percent": 0, "packing": 87}, "nominal_atomic_percent": {"H": 25.0, "O": 10.0, "Si": 65.0}, "method": "One cell of this glass, which learned potentials quenched from the melt and DFT then relaxed. One cell's values scatter about the glass's. Springs hindered gas molecules from forming while it was hot, and O from bonding to C or H. The density is an input. So fast a quench leaves far more dangling bonds than a real film has, and the composition may really crystallise or unmix. VASP then calculated the cells in r²SCAN+rVV10 at one k-point, without spin. A cell counts as relaxed if no force is over 0.15 eV/Å. A learned potential proposes how the ions follow a strain or a field, and directions in which it slides are pinned. That can leave one cell's modulus a fifth too high. The moduli are Voigt's averages, an upper bound. Neighbours are counted within 0.4 Å of the sum of their covalent radii but not across four-membered rings, and their means are over the atoms other than hydrogen. The mean bond length averages each kind of bond's median, and leaves out bonds to hydrogen. The formation energy is from the elements' crystals and molecules, whose runs had their own cutoff and k-meshes, with no correction. The electrons' responses are plain r²SCAN's. The spectrum is of independent electrons on a finer mesh, with the empty bands raised by HSE06's shift. The index is at 633 nm, from ε∞ in a finite field, with that spectrum's dispersion. A defect's absorption can pull a cell's index below √ε∞.", "check_against_measurements": {"summary": "Against measurements on deposited films, at their measured densities, this method's mean error, and its root-mean-square error in a change, were: Young's modulus 15% high and 31% (9 cases, and 4 with no value); index 31% high and 76% (10 cases, and 7 with no value); dielectric constant κ 4% low and 23% (13 cases, and 1 with no value). Over amorphous materials of all sorts, they were 1% high and 2% for 50 bond lengths, and 1% high and 13% for 53 coordination numbers. The index did no better than predicting no change. No formation energy or thermal conductivity was compared.", "properties": {"Young's modulus": {"bar": "missed, with an error in a change of 31%, against a bar of 22% and 143% for predicting no change", "least_change_taken_as_resolved": "37%"}, "dielectric constant κ": {"bar": "missed, with an error in a change of 23%, against a bar of 15% and 40% for predicting no change", "least_change_taken_as_resolved": "27%"}, "mean bond length": {"bar": "missed, with an error in a change of 2.7% among films, against a bar of 2% and 22% for predicting no change", "least_change_taken_as_resolved": "4%"}, "mean coordination number": {"bar": "missed, with an error in a change of 13% (15% among films), against a bar of 10% and 69% for predicting no change", "least_change_taken_as_resolved": "17%"}}, "failed": {"refractive index": "an error in a change of 76%, against a bar of 3.5% and 18% for predicting no change"}}, "caution": "Some of these results are doubtful; see the notes after them.", "atoms_in_the_cell": {"H": 30, "O": 12, "Si": 78}, "density_g_per_cm3": 1.95, "youngs_modulus_gpa": 67.148, "mean_coordination": 3.711, "mean_bond_length_angstrom": 2.236, "formation_energy_ev_per_atom": -0.268, "pressure_gpa": 0.448, "bulk_modulus_gpa": 42.171, "shear_modulus_gpa": 27.194, "hse06_gap_between_levels_at_gamma_ev": 0.948, "failures": ["It gave no response to a field. Its ε∞ was very uneven or far too large, as a level in the gap can make it, and is left out."], "structure_from_the_learned_potential": {"cubic_cell_side_angstrom": 12.713, "positions_angstrom": {"H": [[2.0, 10.803, 3.848], [10.217, 8.431, 12.333], [6.84, 8.482, 7.877], [6.031, 8.076, 11.412], [9.364, 7.825, 9.134], [11.16, 2.625, 5.936], [9.635, 7.28, 1.775], [2.68, 8.433, 4.822], [9.992, 6.426, 10.921], [4.486, 4.44, 4.958], [10.879, 6.679, 3.694], [5.739, 5.627, 0.791], [4.791, 4.902, 7.545], [4.957, 7.053, 2.488], [8.002, 6.337, 7.87], [0.627, 2.233, 6.768], [8.121, 7.995, 0.057], [2.481, 4.049, 2.106], [5.873, 3.779, 11.05], [9.321, 6.06, 4.864], [10.288, 7.621, 5.662], [1.817, 2.273, 0.348], [7.664, 6.329, 10.345], [5.401, 2.884, 1.19], [12.514, 3.417, 9.294], [2.686, 2.749, 6.772], [1.265, 2.059, 10.834], [4.163, 6.937, 6.787], [4.986, 8.157, 5.467], [1.878, 4.131, 4.431]], "O": [[1.049, 5.37, 10.423], [0.351, 5.142, 7.823], [0.789, 7.558, 0.581], [12.432, 5.407, 5.242], [2.76, 5.936, 8.547], [0.326, 5.964, 2.665], [1.644, 6.841, 6.34], [2.167, 3.444, 9.014], [1.201, 4.991, 0.346], [11.472, 5.707, 0.51], [2.979, 3.941, 11.457], [2.859, 6.636, 11.915]], "Si": [[10.302, 10.359, 4.567], [0.159, 6.204, 6.585], [8.073, 9.679, 4.841], [0.562, 1.508, 0.567], [3.547, 12.103, 9.27], [0.511, 10.828, 3.996], [7.997, 2.093, 12.268], [3.826, 9.367, 0.65], [4.381, 11.16, 5.274], [6.66, 0.261, 2.732], [12.095, 1.539, 6.36], [2.548, 9.147, 8.506], [11.306, 2.698, 9.69], [1.99, 3.253, 3.244], [4.593, 10.048, 9.402], [11.836, 5.556, 3.725], [2.952, 12.173, 6.947], [12.269, 9.986, 5.923], [9.753, 0.618, 12.419], [4.394, 12.4, 3.224], [10.611, 9.817, 11.976], [8.958, 3.116, 3.894], [10.167, 12.539, 3.837], [8.009, 4.895, 7.499], [11.815, 9.351, 2.921], [1.143, 11.992, 0.296], [10.707, 4.208, 0.627], [6.597, 11.039, 6.068], [8.254, 0.98, 4.365], [5.707, 2.145, 6.476], [12.511, 11.714, 9.245], [3.419, 1.602, 6.193], [8.005, 1.975, 9.897], [11.321, 7.992, 6.666], [6.164, 1.635, 0.906], [4.944, 8.545, 2.545], [11.839, 10.729, 1.003], [6.581, 9.929, 8.143], [7.063, 4.371, 3.42], [1.091, 10.839, 7.493], [1.344, 9.206, 10.493], [0.239, 6.099, 1.054], [2.054, 5.239, 11.713], [8.65, 10.754, 8.959], [2.854, 7.108, 7.416], [11.803, 9.637, 10.027], [5.89, 3.969, 7.871], [8.504, 4.327, 12.704], [1.625, 11.571, 10.7], [3.625, 1.786, 3.874], [1.538, 4.943, 8.922], [8.837, 5.516, 10.755], [8.814, 0.312, 8.355], [5.349, 9.396, 11.554], [7.405, 0.517, 6.457], [8.431, 4.934, 5.226], [5.307, 3.291, 4.456], [11.424, 2.278, 12.034], [10.195, 8.908, 8.54], [7.223, 9.171, 2.747], [6.734, 11.181, 12.186], [0.059, 2.057, 2.801], [4.962, 0.11, 12.385], [9.28, 3.825, 9.213], [11.164, 0.756, 8.374], [2.099, 8.041, 12.398], [8.919, 11.307, 11.252], [10.98, 3.563, 2.858], [5.89, 2.861, 9.871], [3.397, 11.661, 1.106], [8.208, 7.522, 1.46], [12.368, 0.346, 4.342], [4.053, 8.959, 4.641], [4.328, 1.23, 10.392], [2.542, 2.696, 10.448], [7.089, 5.495, 1.405], [9.958, 12.014, 1.606], [7.696, 11.175, 1.635]]}}, "structure_relaxed_by_dft": {"cubic_cell_side_angstrom": 12.713, "positions_angstrom": {"H": [[2.023, 10.822, 3.895], [10.228, 8.421, 12.29], [6.859, 8.454, 7.833], [6.032, 8.043, 11.438], [9.355, 7.824, 9.149], [11.159, 2.646, 5.912], [9.666, 7.266, 1.809], [2.737, 8.394, 4.868], [9.904, 6.466, 10.924], [4.445, 4.447, 4.973], [10.85, 6.641, 3.67], [5.734, 5.656, 0.772], [4.821, 4.967, 7.551], [4.967, 7.045, 2.506], [8.061, 6.353, 7.884], [0.638, 2.2, 6.748], [8.163, 8.006, 0.052], [2.434, 4.035, 2.118], [5.84, 3.74, 11.13], [9.37, 6.025, 4.93], [10.296, 7.672, 5.637], [1.79, 2.281, 0.361], [7.565, 6.239, 10.347], [5.375, 2.88, 1.244], [12.541, 3.382, 9.256], [2.665, 2.789, 6.729], [1.255, 2.072, 10.827], [4.136, 6.99, 6.744], [5.101, 8.175, 5.434], [1.838, 4.078, 4.46]], "O": [[1.064, 5.362, 10.415], [0.344, 5.163, 7.822], [0.774, 7.518, 0.542], [12.417, 5.407, 5.228], [2.76, 5.947, 8.52], [0.308, 5.909, 2.639], [1.617, 6.865, 6.33], [2.176, 3.448, 8.994], [1.21, 4.963, 0.331], [11.462, 5.659, 0.484], [2.998, 3.93, 11.441], [2.87, 6.63, 11.91]], "Si": [[10.41, 10.268, 4.488], [0.136, 6.213, 6.57], [8.11, 9.948, 4.685], [0.538, 1.5, 0.568], [3.569, 12.092, 9.28], [0.531, 10.774, 4.013], [7.983, 2.092, 12.264], [3.8, 9.362, 0.647], [4.357, 11.171, 5.269], [6.664, 0.254, 2.727], [12.08, 1.545, 6.342], [2.544, 9.168, 8.512], [11.317, 2.703, 9.682], [1.953, 3.22, 3.253], [4.62, 10.035, 9.394], [11.816, 5.527, 3.708], [2.953, 12.196, 6.955], [12.308, 10.01, 5.972], [9.731, 0.625, 12.421], [4.394, 12.397, 3.216], [10.631, 9.817, 11.978], [8.937, 3.116, 3.916], [10.138, 12.5, 3.83], [8.033, 4.9, 7.539], [11.941, 9.23, 2.862], [1.125, 11.982, 0.313], [10.687, 4.171, 0.636], [6.568, 11.107, 6.093], [8.243, 0.977, 4.37], [5.701, 2.208, 6.483], [12.516, 11.766, 9.267], [3.424, 1.632, 6.203], [7.987, 1.989, 9.894], [11.318, 8.013, 6.666], [6.152, 1.649, 0.915], [4.918, 8.538, 2.537], [11.846, 10.696, 1.028], [6.616, 9.901, 8.126], [7.064, 4.42, 3.445], [1.092, 10.881, 7.529], [1.339, 9.218, 10.496], [0.231, 6.059, 1.029], [2.07, 5.226, 11.706], [8.667, 10.751, 8.95], [2.833, 7.138, 7.401], [11.802, 9.674, 10.009], [5.894, 4.014, 7.915], [8.479, 4.317, 0.01], [1.625, 11.587, 10.722], [3.643, 1.796, 3.871], [1.543, 4.951, 8.905], [8.787, 5.499, 10.77], [8.812, 0.316, 8.366], [5.349, 9.364, 11.559], [7.397, 0.575, 6.48], [8.438, 4.923, 5.266], [5.303, 3.328, 4.454], [11.408, 2.274, 12.023], [10.198, 8.897, 8.55], [7.2, 9.148, 2.709], [6.721, 11.171, 12.189], [0.018, 2.007, 2.806], [4.948, 0.111, 12.397], [9.297, 3.821, 9.233], [11.156, 0.766, 8.362], [2.093, 8.025, 12.384], [8.924, 11.298, 11.252], [10.957, 3.528, 2.87], [5.872, 2.884, 9.902], [3.379, 11.658, 1.109], [8.246, 7.503, 1.45], [12.361, 0.289, 4.359], [4.094, 8.954, 4.66], [4.324, 1.228, 10.393], [2.539, 2.694, 10.429], [7.071, 5.502, 1.409], [9.99, 12.019, 1.589], [7.732, 11.177, 1.63]]}}, "notes_on_the_results": {"known_limit": "A later test found that the cells of amorphous Si₆₅H₂₅O₁₀ at 1.950 g/cm³ (a packing of 87) have partly unmixed. On average, Si is 90% of the atoms in a cell's richer half and 44% in the other, where a random mix would give about 72% and 58%. The means over the cells may therefore depend on their size, and needn't be a uniform film's. "}, "run_times": ["melt and quenches on learned NEPs in LAMMPS, and an anneal on PET-MAD-S 1.6, 6 runs (120 atoms): 5,298 to 7,808 s each on 4 vCPUs (AMD EPYC).", "r²SCAN+rVV10 relaxation in VASP, 6 runs (120 atoms): 608 to 2,032 s each on 16 vCPUs (AMD EPYC, Intel Xeon).", "r²SCAN response to a field in VASP, 4 runs (120 atoms): 1,730 to 2,915 s each on 16 vCPUs (AMD EPYC, Intel Xeon).", "r²SCAN+rVV10 force constants in VASP, 4 runs (120 atoms): 1,271 to 1,677 s each on 16 vCPUs (AMD EPYC).", "r²SCAN+rVV10 elastic constants in VASP, 6 runs (120 atoms): 1,620 to 2,264 s each on 16 vCPUs (AMD EPYC).", "HSE06 levels in VASP, 4 runs (120 atoms): 158 to 233 s each on 16 vCPUs (AMD EPYC).", "r²SCAN optical spectrum in VASP, 4 runs (120 atoms): 758 to 1,766 s each on 16 vCPUs (AMD EPYC).", "r²SCAN response to a field in VASP (again, by damped steps, as the Born charges had missed their sum rule), 2 runs (120 atoms): 3,604 to 7,161 s each on 16 vCPUs (AMD EPYC)."]}